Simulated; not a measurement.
{"formula": "CoRhAl2", "space_group": "P4/mmm", "property": "electric field gradients and quadrupole couplings", "method": {"name": "r²SCAN", "program": "dft", "known_error": "In our tests on 74 crystals, none a known magnet or with a U, 83 quadrupole couplings lay typically 10% from the measured ones, but small ones can be far off, and in four salts with nearly degenerate d orbitals Fe's Mössbauer splittings were mostly 1.6 to 3 times too large."}, "notes": ["The gradients are for atoms at rest. Vzz is the tensor's principal value of largest size. A coupling is the size of eQVzz/h, for the isotope's tabulated quadrupole moment Q (Stone, IAEA, INDC(NDS)-0833, 2021).", "The gradients are those of the magnetic state, whose order, uneven filling of the orbitals or slight distortion can give a site a gradient or an asymmetry that the structure's symmetry forbids. Where it makes a site's atoms differ, the largest is given. An NQR line leaves out the hyperfine field of that order, which would split it.", "The remaining notes are on the crystal's structure and ground state.", "r²SCAN puts the magnetic metals Cr, Fe and Co too low in energy beside many of their compounds, so one that has been made can seem unstable, most of all where that element is among its competing phases.", "r²SCAN can give a metal moments that are too large, or that the real one lacks, and can choose the wrong order."], "caution": "Some of these results are doubtful; see the notes after them.", "values": {"sites": {"Co": {"Vzz_1e21_V_per_m2": 0.22, "asymmetry": 0.0, "isotope": "59Co", "quadrupole_coupling_size_MHz": 2.28, "highest_NQR_line_MHz": 0.488}, "Rh": {"Vzz_1e21_V_per_m2": -1.42, "asymmetry": 0.0}, "Al": {"Vzz_1e21_V_per_m2": -0.66, "asymmetry": 0.45, "Vzz_axis": "at right angles to c", "isotope": "27Al", "quadrupole_coupling_size_MHz": 2.33, "highest_NQR_line_MHz": 0.675}}}, "structure": {"cell": {"a": 4.151, "c": 2.9}, "sites": [["Co", "1a", 0, 0, 0], ["Rh", "1c", 0.5, 0.5, 0], ["Al", "2e", 0, 0.5, 0.5]], "relaxed_in": "r²SCAN", "starting_structure": "a calculated one from the Alexandria database"}, "ground_state": {"method": "r²SCAN", "program": "dft", "energy_above_hull_meV_per_atom": 22, "magnetic_order": "antiferromagnetic"}, "notes_on_the_results": {"notes": ["By Löwdin's projections, Al's p orbital along the axis of Vzz holds 0.77 electrons, and the two across it 0.77 each on average. These counts move charge from anions to cations, so they compare only between sites with like neighbours, and to about 0.03 electron. In our tests an imbalance of under 0.2 electron followed the gradient poorly.", "At Co and Rh, a coarser mesh of k-points may change the gradient by up to a quarter, or by 0.04 × 10²¹ V/m² where it is small.", "The remaining notes are on the crystal's structure and ground state.", "Another structure of this formula, one from Alexandria in space group P4/mmm too but with its atoms arranged differently, lies 14 meV per atom below the crystal."]}, "run_times": {"this_property": ["r²SCAN single point with electric field gradients, 2 runs (8 atoms, spin-polarised): 26 s (16×16×16 k-mesh) and 28 s (1,944 k-points) on 16 vCPUs (Intel Xeon).", "r²SCAN single point (8 atoms, 864 k-points, spin-polarised): 46 s on 4 vCPUs (Intel Xeon).", "Together these used 17 vCPU-minutes."]}}